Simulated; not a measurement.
{"formula": "CeY4N5", "space_group": "I4/m", "property": "a calculation that gave no result", "of": {"calculation": "the phonons' Boltzmann equation", "settings": {"functional": "r2SCAN", "temperature": 300, "grain": 100}}, "method": {"name": "the phonons' Boltzmann equation, for the crystal as relaxed in r²SCAN", "program": "dft"}, "notes": ["The remaining notes are on the crystal's structure and ground state.", "r²SCAN leaves the 4f electron of trivalent Ce at the Fermi level, which can make an insulator a metal. A partly filled 4f shell has several states in r²SCAN, and a calculation can end in one that is up to 0.1 eV per atom above the lowest."], "caution": "The crystal's structure or ground state is in some doubt; see the notes after the results.", "structure": {"cell": {"a": 7.793, "c": 4.927}, "sites": [["Ce", "2a", 0, 0, 0], ["Y", "8h", 0.1982, 0.4, 0], ["N", "2b", 0, 0, 0.5], ["N", "8h", 0.0988, 0.6996, 0]], "relaxed_in": "r²SCAN", "starting_structure": "a calculated one from the Alexandria database"}, "ground_state": {"method": "r²SCAN", "program": "dft", "energy_above_hull_meV_per_atom": 9, "magnetic_order": "ferromagnetic", "kind_of_order_is_decided_in_this_method": false}, "notes_on_the_results": {"notes": ["The conductivity isn't settled, since in 2 of the first 2 pairs of displaced supercells the electrons settled with other magnetic moments than the crystal's at rest. The supercells have other k-points and another smearing than the ground state, which can change a metal's moments too.", "The remaining notes are on the crystal's structure and ground state.", "The magnetic order is undecided, since the lowest states are too close to rank with confidence. DFT often gives a metal weak moments that the real one lacks, so this one's may not be real."]}, "run_times": {"this_calculation": ["Drawing of randomly displaced supercells: 3 s on 4 vCPUs (Intel Xeon).", "r²SCAN single point, 4 runs (spin-polarised): from 39 s (30 atoms, 36 k-points) to 96 s (50 atoms, 32 k-points) on 16 vCPUs (Intel Xeon), summing to 4.5 min.", "Together these used 73 vCPU-minutes."]}}